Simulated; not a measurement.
{"title": "Hydrogen abstraction by a radical, on α-cristobalite SiO₂(101) with 4.9 single silanols per nm²: first HfCp(NMe₂)₃ binds at O–H and loses NMe₂ as HNMe₂; and in this step the radical H takes a hydrogen from the grafted group's NMe₂", "sort": "hydrogen abstraction by a radical", "process": "Steps of this sort occur in a plasma's half-cycle of atomic layer deposition. These molecules and this surface are one of many combinations that were calculated for comparison, and need not be a working process.", "equation": "O–Hf(C₅H₅)(NMe₂)₂* + H → O–Hf(C₅H₅)(NMe₂)(NMeCH₂)* + H₂", "notation": "A star marks what is bound to the surface. The atoms before a grafted atom count the surface's hydrogens that its ligands have taken, and it may be bonded to more. Cp is cyclopentadienyl and NMe₂ is dimethylamido.", "surface": "α-cristobalite SiO₂(101) with 4.9 single silanols per nm², carrying the product of O–H* + HfCp(NMe₂)₃ → O–Hf(C₅H₅)(NMe₂)₂* + HNMe₂. Its Hf atom is bonded to one O of the face's own", "molecules": ["HfCp(NMe₂)₃, (cyclopentadienyl)tris(dimethylamido)hafnium", "H, hydrogen atom"], "series": [{"series": "on α-cristobalite SiO₂(101) with 4.9 single silanols per nm²: first M(C₅H₅)(NMe₂)₃ binds at O–H and loses NMe₂ as HNMe₂; and in this step the radical H takes a hydrogen from the grafted group's NMe₂", "what_changes": "the central atom M", "here": "Hf"}, {"series": "on α-cristobalite SiO₂(101) with 4.9 single silanols per nm²: first a precursor of Hf binds at O–H and loses NMe₂ as HNMe₂; and in this step the radical H takes a hydrogen from the grafted group's NMe₂", "what_changes": "the rest of the precursor", "here": "HfCp(NMe₂)₃"}, {"series": "on α-cristobalite SiO₂(101) with 4.9 single silanols per nm²: first HfCp(NMe₂)₃ binds at O–H and loses NMe₂ as HNMe₂; and in this step the radical R takes a hydrogen from the grafted group's NMe₂", "what_changes": "the radical R", "here": "H"}], "method": {"slab": "The slab was cut from the bulk crystal, with two sheets of tetrahedra. Its lowest layers are held at the bulk's places, and their cut bonds are capped with H. Its top was annealed with the learned potential PET-MAD-S 1.6, and r²SCAN+rVV10 then chose among several forms. The cell has r²SCAN+rVV10's own lattice constants. For this record DFT relaxed all but the 40 held atoms of the slab's 140 (HfSi₃₂C₉H₃₂N₂O₆₄), in a periodic cell of 12.86 by 12.86 Å at 99° (1.63 nm²) that is 27.5 Å high.", "dft": "Plane-wave PAW DFT in our DFT code, with a cutoff of 540 eV (around which the plane waves fade out), the Γ point alone, Gaussian smearing of 0.01 eV and a dipole correction. Each gas is one molecule in a box, at the same cutoff. Structures were converged on r²SCAN+rVV10's own forces, to 0.03 eV/Å unless a doubt says otherwise, by our optimiser, in which a learned potential only chooses the next point. Each energy is then a single point with a search for lower electronic states, magnetic ones included. The values in HSE06-D3(BJ), rev-vdW-DF2, RPBE and ωB97M-V are such single points on r²SCAN+rVV10's structures, and not those methods' own minima or saddles. RPBE has no dispersion term, so can put a state that dispersion binds, as it does a large adsorbed molecule, far too high.", "search": "The radical was set down by rule at the 2 most open sites, and the path was sought in DFT from there, with no wider search. Each saddle has a negative curvature in DFT, and was followed down on both sides. Another path, or another reaction altogether, may exist.", "zero_point_terms": "They are harmonic, from the vibrations of 6 atoms at and around the reacting bonds, with all the others held. Each is for r²SCAN+rVV10's own states, and needn't suit a method whose value is between others.", "warnings": "The optimiser's points go through the program's interface for dynamics, which can warn of a trajectory's energy whenever the search jumps to an unrelated structure. A real change of electronic state at a given structure shows against its single point, and is then listed as a doubt."}, "known_errors": ["This sort of step hasn't been checked against measurements. Where 17 of our saddles' energies from the gas were set against experiments, mostly for small molecules on silicon and metals, r²SCAN+rVV10 was off by 0.38 eV on average (70% of their mean size), and too low in 16. On the same structures the error was 0.30 eV (55%) in rev-vdW-DF2, 0.28 eV (51%) in RPBE.", "On our structures, mostly of non-metals, VASP's single points repeated 133 of r²SCAN+rVV10's barriers to 0.008 eV on average (1% of their mean size), and 159 reaction energies to 0.012 eV (1%). A finer k-mesh moved such values by under 0.01 eV on average (under 1%), and by 0.17 eV at most.", "Energies are electronic ones, extrapolated to no smearing, with no zero-point, thermal or entropy terms and no spin–orbit coupling. They hold for this slab and coverage, and the slab's size wasn't varied for this case."], "reacting_bonds": {"site_and_mechanism": "from a CH₃ bonded to one N", "bonds_to_form": ["H141–H137"], "bonds_to_break": ["C132–H137"]}, "outcome": "One saddle was found on the path. The path's largest rise is from the path's end to the products apart.", "values": [{"quantity": "barrier", "definition": "The energy of the saddle less that of the path's start. That minimum lies above the reactants apart in HSE06-D3(BJ) and ωB97M-V, so there the rise from the gas is larger.", "eV": {"r²SCAN+rVV10": 0.0, "HSE06-D3(BJ)": 0.03, "rev-vdW-DF2": -0.03, "RPBE": -0.03, "ωB97M-V": 0.07}, "agreement": "The slab's 4 methods with dispersion lie on both sides of zero, and span 0.10 eV.", "zero_point_term_to_add_eV": {"r²SCAN+rVV10": -0.05}}, {"quantity": "saddle's energy from the gas", "definition": "The energy of the saddle less that of the reactants apart. It's negative where the saddle lies below the gas's level.", "eV": {"r²SCAN+rVV10": -0.07, "HSE06-D3(BJ)": 0.09, "rev-vdW-DF2": -0.15, "RPBE": 0.02, "ωB97M-V": 0.24}, "agreement": "The slab's 4 methods with dispersion disagree on the sign, and span 0.39 eV.", "zero_point_term_to_add_eV": {"r²SCAN+rVV10": -0.05}}, {"quantity": "reverse barrier", "definition": "The energy of the saddle less that of the path's end.", "eV": {"r²SCAN+rVV10": 0.67, "HSE06-D3(BJ)": 0.66, "rev-vdW-DF2": 0.7, "RPBE": 0.74, "ωB97M-V": 0.81}, "agreement": "The slab's 4 methods with dispersion span 0.15 eV, or 22% of r²SCAN+rVV10's value.", "zero_point_term_to_add_eV": {"r²SCAN+rVV10": -0.02}}, {"quantity": "largest rise", "definition": "Each method's own largest rise from one state to a later one, between the reactants and the products, among the states that it calculated. In r²SCAN+rVV10 it's from the path's end to the products apart.", "eV": {"r²SCAN+rVV10": 0.05, "HSE06-D3(BJ)": 0.09, "rev-vdW-DF2": 0.05, "RPBE": 0.05, "ωB97M-V": 0.24}, "agreement": "The slab's 4 methods with dispersion span 0.19 eV.", "zero_point_term_to_add_eV": {"r²SCAN+rVV10": -0.07}}, {"quantity": "adsorption energy", "definition": "The energy of the path's start less that of the reactants apart. It's negative where the gas binds, before it reacts. That state is only where the aimed path led, and no other place was searched.", "eV": {"r²SCAN+rVV10": -0.08, "HSE06-D3(BJ)": 0.06, "rev-vdW-DF2": -0.11, "RPBE": 0.05, "ωB97M-V": 0.17}, "agreement": "The slab's 4 methods with dispersion disagree on the sign, and span 0.28 eV. RPBE, without dispersion, has the opposite sign to r²SCAN+rVV10.", "zero_point_term_to_add_eV": {"r²SCAN+rVV10": 0.0}}, {"quantity": "reaction energy", "definition": "The energy of the products apart less that of the reactants apart. It's negative where the step releases energy. The surface after was relaxed from this path's end, and may not be in its lowest form.", "eV": {"r²SCAN+rVV10": -0.69, "HSE06-D3(BJ)": -0.5, "rev-vdW-DF2": -0.79, "RPBE": -0.74, "ωB97M-V": -0.52}, "agreement": "The slab's 4 methods with dispersion agree on the sign, and span 0.29 eV, or 42% of r²SCAN+rVV10's value. RPBE, without dispersion, has the same sign as r²SCAN+rVV10.", "zero_point_term_to_add_eV": {"r²SCAN+rVV10": -0.1}}, {"quantity": "reaction energy before anything leaves", "definition": "The energy of the path's end less that of the reactants apart.", "eV": {"r²SCAN+rVV10": -0.74, "HSE06-D3(BJ)": -0.57, "rev-vdW-DF2": -0.84, "RPBE": -0.71, "ωB97M-V": -0.57}, "agreement": "The slab's 4 methods with dispersion agree on the sign, and span 0.27 eV, or 36% of r²SCAN+rVV10's value. RPBE, without dispersion, has the same sign as r²SCAN+rVV10.", "zero_point_term_to_add_eV": {"r²SCAN+rVV10": -0.03}}, {"quantity": "desorption energy of what leaves", "definition": "The energy of the products apart less that of the path's end. It includes the surface's relaxation afterwards, and no barrier to it was searched for.", "eV": {"r²SCAN+rVV10": 0.05, "HSE06-D3(BJ)": 0.07, "rev-vdW-DF2": 0.05, "RPBE": -0.02, "ωB97M-V": 0.06}, "agreement": "The slab's 4 methods with dispersion agree on the sign, and span 0.02 eV.", "zero_point_term_to_add_eV": {"r²SCAN+rVV10": -0.07}}], "rate_constants": {"about": "log₁₀ of rates in s⁻¹ over one saddle at one site, by harmonic transition-state theory. Each takes its method's energies, and r²SCAN+rVV10's quantum vibrations of the atoms that the zero-point terms cover, with those under 50 cm⁻¹ raised to that. The spread is that of the methods with dispersion. It isn't the whole error, since tunnelling, other paths, anharmonic motion and the other atoms' entropy are left out. None is given where a barrier is too low for the theory, or from a molecule that the method binds by under 3kT. They haven't been checked against measurements, and aren't rates of growth or etching.", "tables": [{"of": "From the gas over the saddle. It's for a free site and an ideal gas at 1 Torr, and holds while adsorbed molecules mostly desorb again. None is given where they would mostly fill the site.", "rates": [{"celsius": 100, "log10_per_second": {"r²SCAN+rVV10": null, "HSE06-D3(BJ)": 5.1, "rev-vdW-DF2": null, "RPBE": null, "ωB97M-V": 3.0}}, {"celsius": 200, "log10_per_second": {"r²SCAN+rVV10": null, "HSE06-D3(BJ)": 5.1, "rev-vdW-DF2": null, "RPBE": null, "ωB97M-V": 3.5}}, {"celsius": 300, "log10_per_second": {"r²SCAN+rVV10": null, "HSE06-D3(BJ)": 5.2, "rev-vdW-DF2": null, "RPBE": null, "ωB97M-V": 3.9}}, {"celsius": 400, "log10_per_second": {"r²SCAN+rVV10": null, "HSE06-D3(BJ)": 5.2, "rev-vdW-DF2": null, "RPBE": null, "ωB97M-V": 4.1}}]}]}, "notes": ["A separate search over sites and conformers found no product of this equation alone that lies more than 0.05 eV below this path's."], "states": {"about": "All of these are r²SCAN+rVV10's, unless a key names another method. An atom's number is its place in the cell, and a bonded neighbour is any atom within about 1.3 times the sum of the covalent radii, which at a saddle can be a mere contact. Energies count from the surface before the step, with any arriving gas far away. An imaginary wavenumber is from DFT's curvature along a direction that the optimiser's model gave, so its size is a lower limit. Stiff vibrations are the harmonic ones above 1300 cm⁻¹, of the atoms around the reacting bonds alone. Atoms' moments are Hirshfeld's. A slab's gap and edges are those of the whole thin slab at its k-points, surface states and underside included, so they aren't the material's own. Where a molecule has no bound empty level, its LUMO is a state of its box. The dipole is the whole cell's, and is positive where its positive end is on top.", "in_order": [{"state": "the surface before the step", "is": "a minimum", "lengths_Å": {"C132–H137": 1.1}, "stiff_vibrations_per_cm": [1447, 1486, 1500, 2952, 2992, 3114], "bonded_neighbours_Å": {"C132": "H136 1.09, H135 1.10, H137 1.10, N133 1.44", "H137": "C132 1.10"}, "bader_charges_e": {"C132": 0.42, "H137": -0.02}, "gap_eV": {"r²SCAN+rVV10": 4.27, "HSE06-D3(BJ)": 5.05}, "band_edges_from_the_vacuum_eV": {"r²SCAN+rVV10": {"highest_filled": -5.33, "lowest_empty": -1.06}, "HSE06-D3(BJ)": {"highest_filled": -5.92, "lowest_empty": -0.87}}, "dipole_e_Å": 0.47}, {"state": "the arriving gas", "is": "an atom of H", "bonded_neighbours_Å": {"H141": "none"}, "bader_charges_e": {"H141": 0.0}, "moments_muB": {"molecule": 1.0, "H141": 1.0}}, {"state": "the path's start", "is": "a minimum", "energy_eV": -0.08, "lengths_Å": {"H141–H137": 1.43, "C132–H137": 1.14}, "stiff_vibrations_per_cm": [1416, 1439, 1473, 2338, 2986, 3116], "bonded_neighbours_Å": {"C132": "H136 1.09, H135 1.10, H137 1.14, N133 1.43", "H137": "C132 1.14", "H141": "none"}, "bader_charges_e": {"C132": 0.4, "H137": 0.03, "H141": -0.07}, "moments_muB": {"cell": 1.0, "H141": 0.72, "C132": 0.11}, "gap_eV": {"r²SCAN+rVV10": 2.4, "HSE06-D3(BJ)": 3.26}, "dipole_e_Å": 0.33}, {"state": "the saddle", "is": "a saddle", "energy_eV": -0.07, "lengths_Å": {"H141–H137": 1.18, "C132–H137": 1.2}, "angles_deg": {"C132–H137–H141": 177}, "imaginary_wavenumber_per_cm": 535, "stiff_vibrations_per_cm": [1369, 1389, 1465, 1568, 2996, 3124], "bonded_neighbours_Å": {"C132": "H136 1.09, H135 1.10, H137 1.20, N133 1.41", "H137": "C132 1.20", "H141": "none"}, "bader_charges_e": {"C132": 0.39, "H137": 0.06, "H141": -0.11}, "moments_muB": {"cell": 1.0, "H141": 0.58, "C132": 0.19}, "gap_eV": {"r²SCAN+rVV10": 2.17, "HSE06-D3(BJ)": 2.9}, "dipole_e_Å": 0.25}, {"state": "the path's end", "is": "a minimum", "energy_eV": -0.74, "lengths_Å": {"H141–H137": 0.75, "C132–H137": 2.72}, "stiff_vibrations_per_cm": [1495, 3139, 3260, 4356], "bonded_neighbours_Å": {"C132": "H136 1.08, H135 1.08, N133 1.36", "H137": "H141 0.75", "H141": "H137 0.75"}, "bader_charges_e": {"C132": 0.43, "H137": 0.01, "H141": -0.02}, "moments_muB": {"cell": 1.0, "C132": 0.52, "Hf112": 0.17, "N133": 0.11}, "gap_eV": {"r²SCAN+rVV10": 1.67, "HSE06-D3(BJ)": 2.3}, "dipole_e_Å": 0.38}, {"state": "the surface after the step", "is": "a minimum", "stiff_vibrations_per_cm": [1495, 3141, 3263], "bonded_neighbours_Å": {"C132": "H136 1.08, H135 1.08, N133 1.36"}, "bader_charges_e": {"C132": 0.43}, "moments_muB": {"cell": 1.0, "C132": 0.53, "Hf112": 0.17, "N133": 0.11}, "gap_eV": {"r²SCAN+rVV10": 1.69, "HSE06-D3(BJ)": 2.31}, "band_edges_from_the_vacuum_eV": {"r²SCAN+rVV10": {"highest_filled": -3.49, "lowest_empty": -1.8}, "HSE06-D3(BJ)": {"highest_filled": -3.84, "lowest_empty": -1.53}}, "dipole_e_Å": 0.39}, {"state": "the leaving gas", "is": "a molecule of H₂", "lengths_Å": {"H141–H137": 0.74}, "stiff_vibrations_per_cm": [4431], "bonded_neighbours_Å": {"H137": "H141 0.74", "H141": "H137 0.74"}, "bader_charges_e": {"H137": 0.0, "H141": 0.0}, "homo_lumo_gap_eV": {"r²SCAN+rVV10": 10.91, "HSE06-D3(BJ)": 11.49}}]}, "structures": {"about": "Positions in Å of the reacting groups and the atoms that hold them, with the vacuum along +z. The slab is periodic in its plane, so two bonded atoms may be printed a cell apart. The minima and saddles are r²SCAN+rVV10's.", "the path's start": "C132 -1.55 10.43 17.18; N133 -0.66 11.18 16.37; H135 -2.39 10.03 16.61; H136 -1.05 9.62 17.71; H137 -2.02 11.10 17.98; H141 -2.55 12.04 18.92", "the saddle": "C132 -1.55 10.43 17.18; N133 -0.67 11.17 16.35; H135 -2.45 10.11 16.65; H136 -1.06 9.58 17.66; H137 -1.95 11.11 18.07; H141 -2.32 11.82 18.94", "the path's end": "C132 -1.52 10.34 17.10; N133 -0.69 11.14 16.38; H135 -2.59 10.46 17.02; H136 -1.10 9.55 17.70; H137 -1.04 12.06 19.15; H141 -0.83 12.56 19.66"}, "run_times": ["search for the lowest product with the learned potential PET-MAD and D3(BJ), 2 runs (141 to 150 atoms): 616 to 647 s each on 16 vCPUs (AMD EPYC, Intel Xeon).", "first guesses at the step's saddles with the learned potential PET-MAD and D3(BJ) (150 atoms): 430 s on 16 vCPUs (Intel Xeon).", "relaxations with a learned potential, and not DFT (140 atoms): 47 s on one shared H100.", "checks of the proposed structures with the learned potential PET-MAD and D3(BJ) (150 atoms): 74 s on 8 vCPUs (AMD EPYC).", "r²SCAN+rVV10 relaxation in our DFT code, with the learned potential PET-MAD choosing the steps, 11 runs (112 to 140 atoms): 32 to 847 s each on 16 vCPUs (AMD EPYC, Intel Xeon).", "r²SCAN+rVV10 single point in our DFT code, with a search for lower electronic states, 14 runs (112 to 141 atoms): 43 to 204 s each on 16 vCPUs (AMD EPYC, Intel Xeon).", "r²SCAN+rVV10 relaxation of a molecule in our DFT code, with the learned potential PET-MAD choosing the steps (38 atoms): 103 s on 16 vCPUs (AMD EPYC).", "r²SCAN+rVV10 single point of a molecule in our DFT code, with a search for lower electronic states (38 atoms): 48 s on 16 vCPUs (AMD EPYC).", "r²SCAN+rVV10 relaxation of a molecule in our DFT code, with the learned potential PET-MAD choosing the steps, 2 runs (1 to 2 atoms): 20 to 27 s each on 8 vCPUs (AMD EPYC).", "r²SCAN+rVV10 single point of a molecule in our DFT code, with a search for lower electronic states, 2 runs (1 to 2 atoms): 21 to 27 s each on 8 vCPUs (AMD EPYC).", "r²SCAN+rVV10 search for saddles and their ends in our DFT code, with the learned potential PET-MAD choosing the steps (141 atoms): 1,466 s on 16 vCPUs (AMD EPYC).", "rev-vdW-DF2 single point of a molecule in our DFT code, with a search for lower electronic states, 2 runs (1 to 2 atoms): 15 to 17 s each on 8 vCPUs (AMD EPYC).", "RPBE single point of a molecule in our DFT code, with a search for lower electronic states, 2 runs (1 to 2 atoms): 6 to 10 s each on 8 vCPUs (AMD EPYC).", "HSE06-D3(BJ) single point of a molecule in our DFT code, with a search for lower electronic states, 2 runs (1 to 2 atoms): 9 s each on 8 vCPUs (AMD EPYC).", "ωB97M-V single point of a molecule in our DFT code, with a search for lower electronic states, 2 runs (1 to 2 atoms): 31 to 41 s each on 8 vCPUs (AMD EPYC).", "rev-vdW-DF2 single point in our DFT code, with a search for lower electronic states (140 atoms): 69 s on 16 vCPUs (AMD EPYC).", "RPBE single point in our DFT code, with a search for lower electronic states (140 atoms): 44 s on 16 vCPUs (AMD EPYC).", "HSE06-D3(BJ) single point in our DFT code, with a search for lower electronic states (140 atoms): 14 s on one H200.", "ωB97M-V single point in our DFT code, with a search for lower electronic states (140 atoms): 30 s on one H200.", "rev-vdW-DF2 single points on 4 structures in our DFT code, with a search for lower electronic states (141 atoms): 688 s on 16 vCPUs (Intel Xeon).", "RPBE single points on 4 structures in our DFT code, with a search for lower electronic states (141 atoms): 305 s on 16 vCPUs (AMD EPYC).", "HSE06-D3(BJ) single points on 4 structures in our DFT code, with a search for lower electronic states (141 atoms): 63 s on one H200.", "ωB97M-V single points on 4 structures in our DFT code, with a search for lower electronic states (141 atoms): 194 s on one H200.", "r²SCAN+rVV10 force constants by finite differences in our DFT code, 5 runs (139 to 141 atoms): 389 to 1,110 s each on 16 vCPUs (AMD EPYC, Intel Xeon).", "r²SCAN+rVV10 force constants by finite differences in our DFT code, 2 runs (1 to 2 atoms): 31 to 34 s each on 8 vCPUs (AMD EPYC)."]}